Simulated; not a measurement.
{"formula": "Y6BiSb2Te3", "space_group": "C2/m", "property": "Mössbauer parameters", "of": {"nucleus": "121Sb"}, "method": {"name": "r²SCAN+rVV10", "program": "dft", "known_error": "In our tests its isomer shifts missed 16 measured ones by 0.5 mm/s on average, and its quadrupole couplings missed 83 measured ones of various elements, three of them Sb's, by 10% in the median."}, "notes": ["The parameters are for atoms at rest. Velocities are for the γ ray of 37.13 keV. The coupling is eQVzz, for the ground level's tabulated quadrupole moment Q of −543 mb (Stone, IAEA, INDC(NDS)-0833, 2021).", "The isomer shift is against InSb, from the density at the nucleus by a straight line that is fitted to the measured shifts of 16 sites. In our tests that line put InSb itself at +0.47 mm/s, and not at zero. How well it ranks similar crystals hasn't been tested.", "Spin–orbit coupling is left out, which can move the gradients at and beside Bi, Sb and Te. In our tests it moved some heavy elements' by next to nothing, and Bi's in Bi₂Se₃ by over half."], "caution": "Some of these results are doubtful; see the notes after them.", "structure": {"cell": {"a": 19.05, "b": 4.371, "c": 8.749, "beta": 103.05}, "sites": [["Y", "4i", 0.1669, 0, 0.0929], ["Y", "4i", 0.1695, 0, 0.5771], ["Y", "4i", 0.4965, 0, 0.7494], ["Bi", "2a", 0, 0, 0], ["Sb", "4i", 0.3331, 0, 0.6662], ["Te", "2c", 0, 0, 0.5], ["Te", "4i", 0.3345, 0, 0.1664]], "relaxed_in": "r²SCAN+rVV10", "starting_structure": "a calculated one from the Alexandria database"}, "values": {"sites": {"Sb": {"isomer_shift_mm_per_s": 1.72, "quadrupole_coupling_mm_per_s": -0.63, "Vzz_1e21_V_per_m2": 1.44, "asymmetry": 0.0, "Vzz_axis": "at 54° to its shortest bond (to Y)"}}}, "ground_state": {"method": "r²SCAN+rVV10", "program": "dft", "energy_above_hull_meV_per_atom": 3, "magnetic_order": "none"}, "notes_on_the_results": {"notes": ["At Sb, a coarser mesh of k-points changes the quadrupole coupling by 0.05 mm/s.", "By Löwdin's projections, Sb's valence shell holds 1.50 s and 4.01 p electrons, of which the p orbital along the axis of Vzz holds 1.34 electrons, and the two across it 1.33 each on average. These counts move charge from anions to cations, so they compare only between sites with like neighbours, and to about 0.03 electron. In our tests an imbalance of under 0.2 electron followed the gradient poorly. In a few test crystals an s electron was worth about −19 mm/s of shift, and a p electron +1."]}, "run_times": {"this_property": ["r²SCAN+rVV10 single point with electric field gradients, 2 runs (12 atoms): 17 s (288 k-points) and 35 s (648 k-points) on 16 vCPUs (AMD EPYC).", "r²SCAN+rVV10 single point (12 atoms, 288 k-points): 25 s on 16 vCPUs (AMD EPYC).", "Together these used 21 vCPU-minutes."]}}